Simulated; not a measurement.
{"formula": "C2H8Cl2MnN4O2", "space_group": "Iba2", "property": "band gap", "method": {"name": "HSE06, without phonons or spin–orbit coupling", "program": "dft", "known_error": "We have no test on such salts of divalent manganese, and in our tests on ten ionic halides without moments, to which it gave 4 to 6 eV, HSE06 was 1.1 to 2.6 eV narrower than the measured band gap."}, "notes": ["Excitations within a partly filled d shell can absorb light far below this gap.", "Coordinates of k are in the reciprocal axes of the conventional cell.", "The remaining notes are on the crystal's structure and ground state.", "r²SCAN+rVV10 can choose the wrong magnetic order, or give one to a crystal that really has none."], "values": {"band_gap_eV": 5.66, "gap_type": "indirect", "valence_top_at": "zone-boundary point k = (0.5, 0, 0.5)", "conduction_bottom_at": "Γ", "least_direct_gap_eV": 5.72, "least_direct_gap_at": "Γ"}, "structure": {"cell": {"a": 8.901, "b": 12.64, "c": 7.122}, "sites": [["Mn", "4a", 0, 0, 0.0004], ["C", "8c", 0.0717, 0.2411, 0.0105], ["O", "8c", 0.0207, 0.165, 0.5097], ["N", "8c", 0.0352, 0.3323, 0.0955], ["N", "8c", 0.2034, 0.2344, 0.9213], ["H", "8c", 0.0645, 0.3377, 0.6622], ["H", "8c", 0.1064, 0.3947, 0.0983], ["H", "8c", 0.2294, 0.1629, 0.866], ["H", "8c", 0.2117, 0.2133, 0.4453], ["Cl", "8c", 0.2076, 0.0108, 0.2486]], "relaxed_in": "r²SCAN+rVV10", "starting_structure": "a measured one from the Crystallography Open Database"}, "ground_state": {"method": "r²SCAN+rVV10", "program": "dft", "energy_above_hull_meV_per_atom": 25, "band_gap_eV": 3.56, "magnetic_order": "antiferromagnetic"}, "notes_on_the_results": {"notes": ["The remaining notes are on the crystal's structure and ground state.", "Its volume ends 5% smaller than in the measured structure from which it began. The calculation leaves out thermal and zero-point expansion."]}, "run_times": {"this_property": ["HSE06 single point with band energies (38 atoms, 16 k-points, bands at 4 k-points, spin-polarised): 97 s on 16 vCPUs (AMD EPYC)."]}}